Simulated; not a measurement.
{"formula": "RhBrCl2", "space_group": "C2/m", "property": "Bader charges", "method": {"name": "r²SCAN+rVV10, with Bader's analysis of the density", "program": "our DFT code", "known_error": "In our tests on over 100 crystals, our DFT code's and VASP's mean charges of an element differed by 0.01 e in the median, and by about 0.3 e at most, in perchlorates, where our DFT code's match a calculation with all the electrons."}, "notes": ["A Bader charge is not an oxidation state: in a salt it's usually smaller, and in an alloy it also counts how the atoms share the space.", "Our own script averages the atoms' charges, and gives any maximum of the density on a bond between two like atoms of a non-metal or metalloid to those atoms.", "The remaining notes are on the crystal's structure and ground state.", "In our tests on compounds of Rh, Ir, Pd, Pt or Au with oxygen or a halogen, the gap in r²SCAN+rVV10 was typically 30 to 50% narrower than HSE06's, which may itself be too wide."], "values": {"mean_charges_e": {"Rh": 0.91, "Br": -0.19, "Cl": -0.36}, "mean_basin_volumes_Å3": {"Rh": 13.5, "Br": 29.2, "Cl": 24.9}}, "structure": {"cell": {"a": 6.004, "b": 10.67, "c": 6.044, "beta": 107.22}, "sites": [["Rh", "4g", 0, 0.1691, 0], ["Br", "4i", 0.2287, 0, 0.2425], ["Cl", "8j", 0.2451, 0.3232, 0.2282]], "relaxed_in": "r²SCAN+rVV10", "starting_structure": "a calculated one from the Open Quantum Materials Database"}, "ground_state": {"method": "r²SCAN+rVV10", "program": "our DFT code", "energy_above_hull_meV_per_atom": 1, "magnetic_order": "none"}, "run_times": {"this_property": ["Our DFT code, r²SCAN+rVV10 single point with Bader charges (8 atoms, 6×6×6 k-mesh): 23 s on 4 vCPUs (Intel Xeon)."]}}